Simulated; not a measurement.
{"subject": "Diffusion of F along the Σ11 (113)[1-10] symmetric tilt boundary of Au (fcc)", "series": ["Solutes and the host's own atoms diffusing along the Σ11 (113)[1-10] symmetric tilt boundary of Au (fcc), in which the moving element changes", "Diffusion of F along grain boundaries of Au (fcc), in which the boundary changes", "Diffusion of F along the Σ11 (113)[1-10] symmetric tilt boundary of metals, in which the host changes"], "method": "Plane-wave PAW r²SCAN, at a cutoff of 570 eV, with no spin–orbit coupling, zero-point energy, tunnelling or entropy. The periodic cell has 110 sites and one defect, 8.7 Å from its images. Its size is fixed, as are the atoms at its second boundary, 13.8 Å away. The perfect crystal's cell has 108 sites, and meshes that are about as dense. A learned potential proposed the defect's forms and the hops between them, some of several atoms at once, within about 4.5 Å of the boundary. An optimiser of ours then relaxed on r²SCAN's forces the forms that might be lowest, and the forms and saddles of the lowest routes, aiming at 0.03 eV/Å, on 6 k-points and with a Gaussian smearing of 0.25 eV. Those runs had no spin. Hops in which atoms pass from site to site in a ring round the cell were left out. Each relaxed hop was traced from end to end, in steps that move no atom by more than about 1 Å, so a short one may have no points but its ends and its top. No frequencies were calculated. Each energy is a single point on 29 k-points, with a search for lower electronic states, extrapolated from a smearing of 0.15 eV. There the program solves a few k-points and interpolates to the rest, and the search's trials take a coarser mesh. The other methods are such single points on r²SCAN's deciding structures, on 29 k-points, scaled to their own volume of Au: PBEsol (510 eV, lengths × 0.9893) and RPBE (510 eV, lengths × 1.0183). Lengths, charges and moments are r²SCAN's. A route is a chain of hops that carries F on without end, at least partly along the named direction, and its migration barrier is its highest point over that defect's lowest form. A guest and its vacancy or extra atom travel together, within about half the cell's width, so routes on which they part are left out. Each activation energy counts from the lowest state in its own cell, so where the boundary binds the mover it can have a higher one than the crystal and still carry more. An activation energy adds the cost of forming that defect from the lowest state of F in the same cell, with the host's atoms taken from or given to the perfect crystal.", "known_errors": "In random cases without a gap, a second search, twice as hard and on another potential, changed the easiest direction's value by 0.03 eV on average (2% of the mean value), and by over 0.1 eV in 4 of 32, and the other direction's by 0.02 eV on average (1% of the mean value), and by over 0.1 eV in 3 of 32. In tests, mostly of metals' grain boundaries, a new search in a cell of about twice the area changed the easiest direction's value by 0.15 eV on average (8% of the mean value), and by over 0.1 eV in 7 of 12, and the other direction's by 0.13 eV on average (6% of the mean value), and by over 0.1 eV in 3 of 11. One ordered boundary or interface at 0 K isn't a real one, which is more disordered and has many routes.", "lab_check": "This sort missed its lab check, of activation energies in metals. Differences between guests in one metal were off by 0.41 eV, or 148% of their measured size. Differences between metals' self-diffusion were off by 0.50 eV, or 54% of their measured size. Most guests' measurements are of the triple product, which includes segregation, and were compared with the route's top over the guest in the perfect crystal. The median of three of our higher-energy boundaries stood for a polycrystal. Each was taken in its easiest direction, though a real polycrystal needs the harder ones too.", "clean_boundary": {"method": "r²SCAN", "crystal": "fcc", "sigma": 11, "disorientation_deg": 50.48, "energy_J_m2": 0.129, "excess_volume_A": 0.14, "work_of_separation_J_m2": 2.0, "roomiest_hole_radius_A": 2.22, "roomiest_hole_radius_in_the_bulk_A": 2.06, "repeat_in_coincidence_cells": 1, "found_by": "A search of 3,383 trials on interatomic potentials, ranked by the learned PET-MAD, varied the grains' slide, the boundary's number of atoms and its repeat, at the crystal's composition. r²SCAN relaxed the lowest candidates, and this is the lowest of those that ended soundly, or the simplest that ties with it."}, "in_the_perfect_crystal": [{"defect": "F on a site", "searched": {"PET-MAD": {"starts": 5, "forms": 1}, "r²SCAN": {"forms": 1}}, "forms": [{"form": "A", "F": {"neighbours_A": {"Au": [2.87, 2.87, 2.87, 2.87, 2.88, 2.88, 2.88, 2.89, 2.89, 2.89, 2.89, 2.89]}, "next_atom_beyond_those_A": 4.09, "Voronoi_volume_A3": 16.9, "from_the_nearest_Au_site_A": 0.01, "Bader_charge_e": -0.7}, "over_the_lowest_form_eV": {"r²SCAN": 0.0}}], "lowest_form_over_the_lowest_state_of_F_here_eV": {"r²SCAN": 0.0, "PBEsol": 0.0, "RPBE": 0.0}}, {"defect": "F in place of Au, with one Au vacancy", "searched": {"PET-MAD": {"starts": 20, "forms": 6, "paths": 17}, "r²SCAN": {"forms": 2, "paths": 1, "further_tops_looked_at": 3}}, "forms": [{"form": "A", "F": {"neighbours_A": {"Au": [2.49, 2.5, 2.51, 2.51]}, "next_atom_beyond_those_A": 3.22, "Voronoi_volume_A3": 20.4, "from_the_nearest_Au_site_A": 1.46, "Bader_charge_e": -0.69}, "emptiest_Au_site_before_it_was_emptied": {"neighbours_A": {"Au": [2.92, 2.92, 2.92, 2.92, 2.92, 2.92, 2.92, 2.92, 2.92, 2.92, 2.92, 2.92]}, "next_atom_beyond_those_A": 4.12, "Voronoi_volume_A3": 17.5}, "nearest_atom_to_that_site_now_A": 1.46, "F_to_that_A": 1.46, "over_the_lowest_form_eV": {"r²SCAN": 0.0}}, {"form": "B", "F": {"neighbours_A": {"Au": [2.86, 2.87, 2.88, 2.88, 2.88, 2.88, 2.88, 2.89, 2.89, 2.89, 2.91, 2.91]}, "next_atom_beyond_those_A": 4.08, "Voronoi_volume_A3": 17.0, "from_the_nearest_Au_site_A": 0.01, "Bader_charge_e": -0.7}, "emptiest_Au_site_before_it_was_emptied": {"neighbours_A": {"Au": [2.92, 2.92, 2.92, 2.92, 2.92, 2.92, 2.92, 2.92, 2.92, 2.92, 2.92, 2.92]}, "next_atom_beyond_those_A": 4.12, "Voronoi_volume_A3": 17.5}, "nearest_atom_to_that_site_now_A": 2.85, "F_to_that_A": 5.05, "over_the_lowest_form_eV": {"r²SCAN": 0.17}}], "lowest_form_over_the_lowest_state_of_F_here_eV": {"r²SCAN": 0.28, "PBEsol": 0.43, "RPBE": 0.1}, "main_hops": [{"hop": 1, "between_forms": ["A", "B"], "atoms_that_move_A": [["Au", 2.8], ["F", 1.45]], "F_at_the_top": {"neighbours_A": {"Au": [2.39, 2.42, 2.64, 2.83, 2.94]}, "next_atom_beyond_those_A": 3.04, "Voronoi_volume_A3": 18.6, "Bader_charge_e": -0.69}, "top_over_its_two_ends_eV": {"r²SCAN": [0.55, 0.37]}, "top_over_the_lowest_form_eV": {"r²SCAN": 0.55}}], "lowest_route_in_any_direction": {"hops_in_a_repeat": 4, "repeat_A": 2.91, "highest_hop": 1, "migration_barrier_eV": {"r²SCAN": 0.55, "PBEsol": 0.73, "RPBE": 0.51}}}, {"defect": "F as an interstitial", "searched": {"PET-MAD": {"starts": 23, "forms": 2, "paths": 8}, "r²SCAN": {"forms": 2, "paths": 2, "further_tops_looked_at": 1}}, "forms": [{"form": "A", "F": {"neighbours_A": {"Au": [2.25, 2.25, 2.25, 2.26]}, "next_atom_beyond_those_A": 3.38, "Voronoi_volume_A3": 15.1, "Bader_charge_e": -0.68}, "over_the_lowest_form_eV": {"r²SCAN": 0.0}}, {"form": "B", "F": {"neighbours_A": {"Au": [2.39, 2.39, 2.39, 2.39, 2.4, 2.4]}, "next_atom_beyond_those_A": 3.5, "Voronoi_volume_A3": 13.5, "Bader_charge_e": -0.71}, "over_the_lowest_form_eV": {"r²SCAN": 0.3}}], "lowest_form_over_the_lowest_state_of_F_here_eV": {"r²SCAN": 0.92, "PBEsol": 1.18, "RPBE": 0.86}, "main_hops": [{"hop": 1, "between_forms": ["A", "B"], "atoms_that_move_A": [["F", 1.79]], "F_at_the_top": {"neighbours_A": {"Au": [2.24, 2.24, 2.27]}, "next_atom_beyond_those_A": 2.61, "Voronoi_volume_A3": 13.7, "Bader_charge_e": -0.7}, "top_over_its_two_ends_eV": {"r²SCAN": [0.39, 0.09]}, "top_over_the_lowest_form_eV": {"r²SCAN": 0.39}}], "lowest_route_in_any_direction": {"hops_in_a_repeat": 2, "repeat_A": 2.91, "highest_hop": 1, "migration_barrier_eV": {"r²SCAN": 0.39, "PBEsol": 0.39, "RPBE": 0.35}}}], "at_the_boundary": [{"defect": "F on a site", "searched": {"PET-MAD": {"starts": 20, "forms": 4}, "r²SCAN": {"forms": 3}}, "forms": [{"form": "A", "F": {"height_A": 0.95, "neighbours_A": {"Au": [2.31, 2.59, 2.82, 2.82, 2.94, 2.95]}, "next_atom_beyond_those_A": 3.15, "Voronoi_volume_A3": 18.0, "from_the_nearest_Au_site_A": 0.55, "Bader_charge_e": -0.69}, "over_the_lowest_form_eV": {"r²SCAN": 0.0}}], "lowest_form_over_the_lowest_state_of_F_here_eV": {"r²SCAN": 0.0, "PBEsol": 0.0, "RPBE": 0.0}}, {"defect": "F in place of Au, with one Au vacancy", "searched": {"PET-MAD": {"starts": 89, "forms": 50, "paths": 265}, "r²SCAN": {"forms": 14, "paths": 11, "further_tops_looked_at": 8}}, "forms": [{"form": "A", "F": {"height_A": 0.73, "neighbours_A": {"Au": [2.26, 2.5, 2.51]}, "next_atom_beyond_those_A": 3.19, "Voronoi_volume_A3": 21.5, "from_the_nearest_Au_site_A": 1.31, "Bader_charge_e": -0.69}, "emptiest_Au_site_before_it_was_emptied": {"height_A": 0.0, "neighbours_A": {"Au": [2.92, 2.92, 2.94, 2.94, 2.94, 2.94, 2.96, 2.96, 2.98, 2.98, 2.98, 2.98]}, "next_atom_beyond_those_A": 4.16, "Voronoi_volume_A3": 18.5}, "nearest_atom_to_that_site_now_A": 1.65, "F_to_that_A": 1.65, "over_the_lowest_form_eV": {"r²SCAN": 0.0}}, {"form": "B", "F": {"height_A": 0.01, "neighbours_A": {"Au": [2.29]}, "next_atom_beyond_those_A": 2.85, "Voronoi_volume_A3": 22.2, "from_the_nearest_Au_site_A": 1.39, "Bader_charge_e": -0.7}, "emptiest_Au_site_before_it_was_emptied": {"height_A": 1.37, "neighbours_A": {"Au": [2.74, 2.87, 2.88, 2.88, 2.9, 2.9, 2.92, 2.92, 2.96, 2.98, 2.98]}, "next_atom_beyond_those_A": 4.0, "Voronoi_volume_A3": 18.0}, "nearest_atom_to_that_site_now_A": 1.41, "F_to_that_A": 1.41, "over_the_lowest_form_eV": {"r²SCAN": 0.02}}, {"form": "C", "F": {"height_A": 0.95, "neighbours_A": {"Au": [2.3, 2.7, 2.78, 2.85, 2.91, 3.02, 3.09, 3.14, 3.19, 3.23, 3.24]}, "next_atom_beyond_those_A": 3.72, "Voronoi_volume_A3": 18.1, "from_the_nearest_Au_site_A": 0.54, "Bader_charge_e": -0.69}, "emptiest_Au_site_before_it_was_emptied": {"height_A": 1.37, "neighbours_A": {"Au": [2.74, 2.87, 2.88, 2.88, 2.9, 2.9, 2.92, 2.92, 2.96, 2.98, 2.98]}, "next_atom_beyond_those_A": 4.0, "Voronoi_volume_A3": 18.0}, "nearest_atom_to_that_site_now_A": 2.59, "F_to_that_A": 5.29, "over_the_lowest_form_eV": {"r²SCAN": 0.04}}, {"form": "D", "F": {"height_A": 1.31, "neighbours_A": {"Au": [2.38, 2.49, 2.71, 2.84, 2.85]}, "next_atom_beyond_those_A": 3.22, "Voronoi_volume_A3": 20.3, "from_the_nearest_Au_site_A": 1.46, "Bader_charge_e": -0.69}, "emptiest_Au_site_before_it_was_emptied": {"height_A": 1.37, "neighbours_A": {"Au": [2.74, 2.87, 2.88, 2.88, 2.9, 2.9, 2.92, 2.92, 2.96, 2.98, 2.98]}, "next_atom_beyond_those_A": 4.0, "Voronoi_volume_A3": 18.0}, "nearest_atom_to_that_site_now_A": 1.47, "F_to_that_A": 1.47, "over_the_lowest_form_eV": {"r²SCAN": 0.06}}, {"form": "E", "F": {"height_A": 0.93, "neighbours_A": {"Au": [2.27, 2.63, 2.78, 2.84, 2.86, 3.03]}, "next_atom_beyond_those_A": 3.09, "Voronoi_volume_A3": 17.8, "from_the_nearest_Au_site_A": 0.57, "Bader_charge_e": -0.69}, "emptiest_Au_site_before_it_was_emptied": {"height_A": 1.37, "neighbours_A": {"Au": [2.74, 2.87, 2.88, 2.88, 2.9, 2.9, 2.92, 2.92, 2.96, 2.98, 2.98]}, "next_atom_beyond_those_A": 4.0, "Voronoi_volume_A3": 18.0}, "nearest_atom_to_that_site_now_A": 2.52, "F_to_that_A": 3.82, "over_the_lowest_form_eV": {"r²SCAN": 0.17}}, {"form": "F", "F": {"height_A": 0.68, "neighbours_A": {"Au": [2.29, 2.41, 2.61, 2.85]}, "next_atom_beyond_those_A": 3.05, "Voronoi_volume_A3": 21.0, "from_the_nearest_Au_site_A": 1.35, "Bader_charge_e": -0.68}, "emptiest_Au_site_before_it_was_emptied": {"height_A": 0.0, "neighbours_A": {"Au": [2.92, 2.92, 2.94, 2.94, 2.94, 2.94, 2.96, 2.96, 2.98, 2.98, 2.98, 2.98]}, "next_atom_beyond_those_A": 4.16, "Voronoi_volume_A3": 18.5}, "nearest_atom_to_that_site_now_A": 1.67, "F_to_that_A": 1.67, "over_the_lowest_form_eV": {"r²SCAN": 0.19}}, {"form": "G", "F": {"height_A": 0.06, "neighbours_A": {"Au": [2.48, 2.52, 2.8, 2.9, 2.93, 2.93, 2.95, 3.03]}, "next_atom_beyond_those_A": 3.42, "Voronoi_volume_A3": 18.6, "from_the_nearest_Au_site_A": 0.62, "Bader_charge_e": -0.69}, "emptiest_Au_site_before_it_was_emptied": {"height_A": 2.51, "neighbours_A": {"Au": [2.87, 2.88, 2.88, 2.92, 2.92, 2.93, 2.93, 2.94, 2.94, 2.95, 2.95, 2.95]}, "next_atom_beyond_those_A": 4.09, "Voronoi_volume_A3": 17.6}, "nearest_atom_to_that_site_now_A": 2.76, "F_to_that_A": 5.08, "over_the_lowest_form_eV": {"r²SCAN": 0.33}}], "lowest_form_over_the_lowest_state_of_F_here_eV": {"r²SCAN": 0.39, "PBEsol": 0.5, "RPBE": 0.19}, "main_hops": [{"hop": 1, "between_forms": ["E", "E"], "atoms_that_move_A": [["F", 3.67]], "F_at_the_top": {"height_A": 0.81, "neighbours_A": {"Au": [2.28, 2.43]}, "next_atom_beyond_those_A": 2.76, "Voronoi_volume_A3": 18.1, "Bader_charge_e": -0.69}, "top_over_its_two_ends_eV": {"r²SCAN": [0.03, 0.03]}, "top_over_the_lowest_form_eV": {"r²SCAN": 0.2}}, {"hop": 2, "between_forms": ["B", "E"], "atoms_that_move_A": [["Au", 2.79], ["F", 0.94]], "F_at_the_top": {"height_A": 0.28, "neighbours_A": {"Au": [2.42, 2.46, 2.57, 2.81, 2.84]}, "next_atom_beyond_those_A": 3.18, "Voronoi_volume_A3": 19.4, "Bader_charge_e": -0.69}, "top_over_its_two_ends_eV": {"r²SCAN": [0.25, 0.11]}, "top_over_the_lowest_form_eV": {"r²SCAN": 0.27}}, {"hop": 3, "between_forms": ["F", "D"], "atoms_that_move_A": [["Au", 3.0], ["F", 1.33]], "F_at_the_top": {"height_A": 0.96, "neighbours_A": {"Au": [2.4, 2.51, 2.57, 2.6, 2.62]}, "next_atom_beyond_those_A": 2.96, "Voronoi_volume_A3": 16.4, "Bader_charge_e": -0.69}, "top_over_its_two_ends_eV": {"r²SCAN": [0.41, 0.54]}, "top_over_the_lowest_form_eV": {"r²SCAN": 0.6}}, {"hop": 4, "between_forms": ["F", "one that isn't listed"], "atoms_that_move_A": [["Au", 2.75], ["F", 1.83]], "F_at_the_top": {"height_A": 0.2, "neighbours_A": {"Au": [2.26, 2.52, 2.7, 2.85]}, "next_atom_beyond_those_A": 3.0, "Voronoi_volume_A3": 17.7, "Bader_charge_e": -0.68}, "top_over_the_lowest_form_eV": {"r²SCAN": 0.62}}, {"hop": 5, "between_forms": ["one that isn't listed", "G"], "atoms_that_move_A": [["Au", 2.76], ["F", 1.32]], "F_at_the_top": {"height_A": 0.93, "neighbours_A": {"Au": [2.29, 2.37]}, "next_atom_beyond_those_A": 2.91, "Voronoi_volume_A3": 20.3, "Bader_charge_e": -0.69}, "top_over_the_lowest_form_eV": {"r²SCAN": 0.64}}, {"hop": 6, "between_forms": ["F", "G"], "atoms_that_move_A": [["Au", 2.79], ["F", 2.17]], "F_at_the_top": {"height_A": 0.55, "neighbours_A": {"Au": [2.36, 2.42, 2.62, 2.73]}, "next_atom_beyond_those_A": 3.03, "Voronoi_volume_A3": 19.4, "Bader_charge_e": -0.69}, "top_over_its_two_ends_eV": {"r²SCAN": [0.46, 0.32]}, "top_over_the_lowest_form_eV": {"r²SCAN": 0.65}}], "lowest_route_along_[1-10]": {"hops_in_a_repeat": 3, "repeat_A": {"[1-10]": 2.92, "[33-2]": 0.0}, "highest_hop": 2, "migration_barrier_eV": {"r²SCAN": 0.27, "PBEsol": 0.38, "RPBE": 0.29}}, "lowest_route_along_[33-2]": {"highest_hop": 6, "migration_barrier_eV": {"r²SCAN": 0.65, "PBEsol": 0.86, "RPBE": 0.6}}}, {"defect": "F as an interstitial", "searched": {"PET-MAD": {"starts": 61, "forms": 13, "paths": 131}, "r²SCAN": {"forms": 5, "paths": 5, "further_tops_looked_at": 14}}, "forms": [{"form": "A", "F": {"height_A": 0.01, "neighbours_A": {"Au": [2.31, 2.37, 2.37, 2.38, 2.38]}, "next_atom_beyond_those_A": 3.36, "Voronoi_volume_A3": 15.2, "Bader_charge_e": -0.69}, "over_the_lowest_form_eV": {"r²SCAN": 0.0}}, {"form": "B", "F": {"height_A": 0.05, "neighbours_A": {"Au": [2.28, 2.4, 2.46, 2.5, 2.61, 2.63, 2.75, 2.81]}, "next_atom_beyond_those_A": 3.61, "Voronoi_volume_A3": 13.7, "Bader_charge_e": -0.69}, "over_the_lowest_form_eV": {"r²SCAN": 0.07}}, {"form": "C", "F": {"height_A": 0.05, "neighbours_A": {"Au": [2.31, 2.36, 2.51, 2.54, 2.56, 2.58, 2.74, 2.8]}, "next_atom_beyond_those_A": 3.61, "Voronoi_volume_A3": 13.6, "Bader_charge_e": -0.7}, "over_the_lowest_form_eV": {"r²SCAN": 0.07}}, {"form": "D", "F": {"height_A": 0.79, "neighbours_A": {"Au": [2.25, 2.25, 2.31, 2.34]}, "next_atom_beyond_those_A": 2.94, "Voronoi_volume_A3": 15.6, "Bader_charge_e": -0.69}, "over_the_lowest_form_eV": {"r²SCAN": 0.23}}], "lowest_form_over_the_lowest_state_of_F_here_eV": {"r²SCAN": 0.59, "PBEsol": 0.74, "RPBE": 0.63}, "main_hops": [{"hop": 1, "between_forms": ["C", "B"], "atoms_that_move_A": [["F", 0.26]], "F_at_the_top": {"height_A": 0.05, "neighbours_A": {"Au": [2.28, 2.4, 2.46, 2.5, 2.61, 2.63, 2.75, 2.81]}, "next_atom_beyond_those_A": 3.61, "Voronoi_volume_A3": 13.7, "Bader_charge_e": -0.69}, "top": "Its higher end, as no barrier was found between the two.", "top_over_its_two_ends_eV": {"r²SCAN": [0.0, 0.0]}, "top_over_the_lowest_form_eV": {"r²SCAN": 0.07}}, {"hop": 2, "between_forms": ["C", "B"], "atoms_that_move_A": [["F", 2.77]], "F_at_the_top": {"height_A": 0.07, "neighbours_A": {"Au": [2.19, 2.2, 2.21]}, "next_atom_beyond_those_A": 3.06, "Voronoi_volume_A3": 15.8, "Bader_charge_e": -0.68}, "top_over_its_two_ends_eV": {"r²SCAN": [0.11, 0.11]}, "top_over_the_lowest_form_eV": {"r²SCAN": 0.17}}, {"hop": 3, "between_forms": ["C", "A"], "atoms_that_move_A": [["F", 1.85]], "F_at_the_top": {"height_A": 0.02, "neighbours_A": {"Au": [2.35, 2.36, 2.36, 2.36, 2.66, 2.67, 2.95, 2.99, 3.0]}, "next_atom_beyond_those_A": 3.89, "Voronoi_volume_A3": 13.6, "Bader_charge_e": -0.69}, "top_over_its_two_ends_eV": {"r²SCAN": [0.15, 0.21]}, "top_over_the_lowest_form_eV": {"r²SCAN": 0.21}}, {"hop": 4, "between_forms": ["C", "D"], "atoms_that_move_A": [["F", 1.83]], "F_at_the_top": {"height_A": 0.67, "neighbours_A": {"Au": [2.2, 2.2, 2.28]}, "next_atom_beyond_those_A": 2.79, "Voronoi_volume_A3": 14.9, "Bader_charge_e": -0.69}, "top_over_its_two_ends_eV": {"r²SCAN": [0.26, 0.11]}, "top_over_the_lowest_form_eV": {"r²SCAN": 0.33}}, {"hop": 5, "between_forms": ["A", "D"], "atoms_that_move_A": [["F", 2.15]], "F_at_the_top": {"height_A": 0.03, "neighbours_A": {"Au": [2.23, 2.42, 2.44, 2.61, 2.84, 2.86, 2.96, 3.0]}, "next_atom_beyond_those_A": 3.48, "Voronoi_volume_A3": 15.8, "Bader_charge_e": -0.69}, "top_over_its_two_ends_eV": {"r²SCAN": [0.41, 0.18]}, "top_over_the_lowest_form_eV": {"r²SCAN": 0.41}}], "lowest_route_along_[1-10]": {"hops_in_a_repeat": 2, "repeat_A": {"[1-10]": 2.92, "[33-2]": 0.0}, "highest_hop": 2, "migration_barrier_eV": {"r²SCAN": 0.17, "PBEsol": 0.2, "RPBE": 0.11}}, "lowest_route_along_[33-2]": {"hops_in_a_repeat": 3, "repeat_A": {"[1-10]": 1.46, "[33-2]": 4.84}, "highest_hop": 5, "migration_barrier_eV": {"r²SCAN": 0.41, "PBEsol": 0.48, "RPBE": 0.29}}}], "result": {"in the perfect crystal": {"carried_in_r²SCAN_by": "F in place of Au, with one Au vacancy", "activation_energy_eV": {"r²SCAN": 0.83, "PBEsol": 1.16, "RPBE": 0.61}}, "along [1-10]": {"carried_in_r²SCAN_by": "F in place of Au, with one Au vacancy", "activation_energy_eV": {"r²SCAN": 0.66, "PBEsol": 0.88, "RPBE": 0.48}}, "along [33-2]": {"carried_in_r²SCAN_by": "F as an interstitial", "activation_energy_eV": {"r²SCAN": 1.0, "PBEsol": 1.22, "RPBE": 0.79}}, "segregation_energy_eV_negative_if_bound": {"r²SCAN": -0.12, "PBEsol": -0.15, "RPBE": -0.16}, "easiest_top_over_the_lowest_state_in_the_perfect_crystal_eV": {"r²SCAN": 0.55, "PBEsol": 0.72, "RPBE": 0.32}, "easiest_direction_less_the_perfect_crystal_eV": {"r²SCAN": -0.17, "PBEsol": -0.28, "RPBE": -0.13}, "agreement": "The methods agree on the sign. In r²SCAN, PBEsol and RPBE the activation energy is lower along the boundary. They span 0.15 eV, or 54% of the largest.", "with_the_segregation_energy_counted": {"about": "That difference plus the segregation energy is the change in the activation energy of the flux of F, while it's dilute and in equilibrium with the perfect crystal. A strongly bound one soon fills its sites, and then gains less.", "easiest_direction_less_the_perfect_crystal_eV": {"r²SCAN": -0.28, "PBEsol": -0.44, "RPBE": -0.28}, "agreement": "The methods agree on the sign. In r²SCAN, PBEsol and RPBE that flux has a lower activation energy along the boundary. They span 0.16 eV, or 36% of the largest."}, "log10_rates": {"about": "The common logarithm of (kT/h) exp(−E/kT), per second, with that activation energy as E. The prefactor is assumed, and entropies and correlation are left out, so it may be off by a few powers of ten.", "at_100_C": {"easiest direction": {"r²SCAN": 4.0, "PBEsol": 1.0, "RPBE": 6.4, "spread": 5.4}, "perfect crystal": {"r²SCAN": 1.7, "PBEsol": -2.8, "RPBE": 4.7, "spread": 7.5}}, "at_400_C": {"easiest direction": {"r²SCAN": 8.2, "PBEsol": 6.6, "RPBE": 9.6, "spread": 3.0}, "perfect crystal": {"r²SCAN": 6.9, "PBEsol": 4.5, "RPBE": 8.6, "spread": 4.1}}}}, "structures": {"of": "F in place of Au, with one Au vacancy, at the boundary, relaxed in r²SCAN", "cell_A": [[7.2911, 4.8364, 0.0], [-7.2911, 4.8364, 0.0], [0.0, 0.0, 27.6438]], "boundary_at_z_A": 13.82, "symbols": "Au Au Au Au Au Au Au Au Au Au Au Au Au Au Au Au Au Au Au Au Au Au Au Au Au Au Au Au Au Au Au Au Au Au Au Au Au Au Au Au Au Au Au Au Au Au Au Au Au Au Au Au Au Au Au Au Au Au Au Au Au Au Au Au Au Au Au Au Au Au Au Au Au Au Au Au Au Au Au Au Au Au Au Au Au Au Au Au Au Au Au Au Au Au Au Au Au Au Au Au Au Au Au Au Au Au Au Au F", "lowest_form_A": [[-2.19, 7.29, 0.0], [-3.65, 5.07, 1.37], [-3.65, 5.07, 26.27], [0.73, 7.29, 0.0], [-0.73, 5.07, 1.37], [-0.73, 5.07, 26.27], [2.19, 2.45, 0.0], [0.73, 0.24, 1.37], [0.73, 0.24, 26.27], [3.65, 7.29, 0.0], [2.19, 5.07, 1.37], [2.19, 5.07, 26.27], [6.56, 7.29, 0.0], [5.1, 5.07, 1.37], [5.1, 5.07, 26.27], [-0.73, 7.7, 2.52], [-2.19, 5.5, 3.85], [-2.19, 8.12, 5.05], [-3.64, 5.93, 6.34], [-0.73, 8.56, 7.54], [-2.19, 6.34, 8.85], [-2.18, 8.96, 10.02], [-3.64, 6.79, 11.35], [-0.77, 9.4, 12.46], [-0.76, 9.4, 15.18], [-3.61, 6.8, 16.27], [-2.19, 9.0, 17.63], [-2.19, 6.37, 18.8], [-0.73, 8.57, 20.1], [-3.64, 5.94, 21.31], [-2.19, 8.13, 22.6], [-2.19, 5.51, 23.8], [-0.73, 7.7, 25.12], [2.19, 7.7, 2.53], [0.73, 5.5, 3.85], [0.73, 8.13, 5.04], [-0.73, 5.93, 6.34], [2.19, 8.56, 7.55], [0.73, 6.35, 8.84], [0.73, 9.0, 10.01], [-0.73, 6.79, 11.35], [2.19, 9.45, 12.45], [0.68, 7.25, 13.83], [2.19, 9.45, 15.17], [-0.77, 6.8, 16.27], [0.72, 9.01, 17.63], [0.73, 6.37, 18.83], [2.2, 8.57, 20.09], [-0.73, 5.94, 21.31], [0.73, 8.13, 22.6], [0.73, 5.51, 23.8], [2.19, 7.7, 25.12], [3.65, 2.86, 2.52], [2.19, 0.67, 3.85], [2.19, 3.29, 5.04], [0.73, 1.09, 6.34], [3.65, 3.72, 7.55], [2.19, 1.52, 8.84], [2.19, 4.16, 10.01], [0.72, 1.99, 11.35], [3.69, 4.57, 12.46], [2.24, 2.42, 13.83], [3.67, 4.56, 15.18], [0.75, 1.98, 16.31], [2.19, 4.17, 17.63], [2.19, 1.54, 18.83], [3.65, 3.73, 20.1], [0.72, 1.1, 21.32], [2.18, 3.3, 22.6], [2.19, 0.67, 23.8], [3.65, 2.87, 25.12], [5.1, 7.7, 2.53], [3.65, 5.51, 3.86], [3.65, 8.13, 5.06], [2.19, 5.93, 6.34], [5.11, 8.56, 7.58], [3.66, 6.38, 8.85], [3.68, 9.01, 10.1], [2.2, 6.82, 11.35], [3.64, 7.22, 13.8], [5.1, 9.42, 15.04], [2.17, 6.82, 16.31], [3.66, 9.01, 17.58], [3.65, 6.38, 18.81], [5.1, 8.57, 20.08], [2.19, 5.94, 21.32], [3.65, 8.13, 22.59], [3.65, 5.51, 23.8], [5.1, 7.7, 25.12], [8.02, 7.7, 2.53], [6.56, 5.51, 3.86], [6.56, 8.13, 5.06], [5.11, 5.93, 6.35], [8.03, 8.55, 7.55], [6.56, 6.38, 8.85], [6.54, 9.01, 10.1], [5.11, 6.88, 11.38], [8.02, 9.45, 12.45], [6.57, 7.22, 13.8], [8.02, 9.45, 15.17], [5.1, 6.82, 16.27], [6.54, 9.01, 17.58], [6.56, 6.38, 18.81], [8.01, 8.57, 20.09], [5.1, 5.94, 21.3], [6.56, 8.13, 22.59], [6.56, 5.51, 23.8], [8.02, 7.7, 25.12], [-2.18, 5.74, 13.09]], "top_of_the_easiest_route_A": [[-2.19, 7.29, 0.0], [-3.65, 5.07, 1.37], [-3.65, 5.07, 26.27], [0.73, 7.29, 0.0], [-0.73, 5.07, 1.37], [-0.73, 5.07, 26.27], [2.19, 2.45, 0.0], [0.73, 0.24, 1.37], [0.73, 0.24, 26.27], [3.65, 7.29, 0.0], [2.19, 5.07, 1.37], [2.19, 5.07, 26.27], [6.56, 7.29, 0.0], [5.1, 5.07, 1.37], [5.1, 5.07, 26.27], [-0.73, 7.69, 2.53], [-2.19, 5.49, 3.86], [-2.19, 8.1, 5.06], [-3.65, 5.89, 6.34], [-0.73, 8.5, 7.58], [-2.2, 6.31, 8.85], [-2.16, 8.92, 10.11], [-3.66, 6.72, 11.36], [-2.2, 6.99, 13.82], [-3.64, 6.82, 16.32], [-2.15, 9.07, 17.54], [-2.19, 6.45, 18.8], [-0.74, 8.61, 20.08], [-3.64, 5.98, 21.32], [-2.19, 8.16, 22.6], [-2.19, 5.53, 23.8], [-0.73, 7.71, 25.12], [2.19, 7.7, 2.53], [0.73, 5.49, 3.86], [0.73, 8.1, 5.06], [-0.73, 5.89, 6.34], [2.18, 8.51, 7.56], [0.72, 6.31, 8.84], [0.68, 8.91, 10.14], [-0.74, 6.75, 11.34], [2.23, 9.34, 12.56], [0.76, 7.02, 13.73], [0.71, 9.52, 14.83], [-0.71, 6.96, 16.23], [0.71, 9.08, 17.57], [0.72, 6.45, 18.77], [2.18, 8.61, 20.09], [-0.73, 5.98, 21.3], [0.73, 8.16, 22.59], [0.73, 5.53, 23.79], [2.19, 7.71, 25.12], [3.65, 2.86, 2.53], [2.19, 0.65, 3.85], [2.18, 3.26, 5.04], [0.72, 1.05, 6.34], [3.64, 3.66, 7.54], [2.16, 1.46, 8.85], [2.21, 4.08, 10.0], [0.7, 1.78, 11.41], [3.58, 4.51, 12.47], [2.19, 2.25, 13.89], [3.55, 4.61, 15.23], [0.72, 2.07, 16.41], [2.19, 4.23, 17.68], [2.19, 1.58, 18.84], [3.65, 3.78, 20.11], [0.72, 1.14, 21.32], [2.18, 3.32, 22.6], [2.19, 0.69, 23.8], [3.65, 2.87, 25.12], [5.1, 7.7, 2.53], [3.64, 5.48, 3.85], [3.65, 8.1, 5.05], [2.19, 5.89, 6.34], [5.1, 8.51, 7.56], [3.66, 6.3, 8.83], [3.62, 8.94, 10.03], [2.21, 6.75, 11.31], [5.16, 9.3, 12.46], [3.69, 7.17, 13.83], [5.05, 9.4, 15.22], [2.17, 7.0, 16.24], [3.59, 9.08, 17.6], [3.64, 6.44, 18.79], [5.09, 8.61, 20.11], [2.18, 5.98, 21.3], [3.64, 8.16, 22.6], [3.64, 5.53, 23.8], [5.1, 7.71, 25.12], [8.02, 7.7, 2.52], [6.56, 5.48, 3.85], [6.56, 8.1, 5.05], [5.11, 5.89, 6.34], [8.02, 8.5, 7.55], [6.57, 6.26, 8.86], [6.57, 8.88, 10.0], [5.15, 6.67, 11.36], [8.04, 9.29, 12.44], [6.59, 7.16, 13.88], [7.98, 9.45, 15.23], [5.1, 6.79, 16.31], [6.52, 9.07, 17.67], [6.54, 6.41, 18.84], [8.01, 8.62, 20.11], [5.1, 5.98, 21.31], [6.56, 8.16, 22.6], [6.56, 5.53, 23.8], [8.02, 7.71, 25.12], [-1.5, 9.29, 13.54]]}, "run_times": ["search for forms and paths on the learned potential PET-MAD, 22 runs (107 to 111 atoms): 2 to 371 s each on 8 vCPUs (AMD EPYC, Intel Xeon).", "search for forms and paths on the learned potential PET-MAD, 2 runs (109 to 111 atoms): 554 to 900 s each on 16 vCPUs (AMD EPYC, Intel Xeon).", "force constants on the learned potential PET-MAD, from which DFT's optimiser starts, 18 runs (109 to 111 atoms): 28 to 127 s each on 8 vCPUs (AMD EPYC, Intel Xeon).", "r²SCAN relaxations of forms, paths and saddles in the DFT code, 22 runs (109 to 111 atoms): 13 to 127 s each on one H100.", "r²SCAN single point, with a search for lower electronic states, in the DFT code, 32 runs (107 to 111 atoms): 42 to 60 s each on one H100.", "PBEsol stresses of the perfect crystal, for its lattice, in the DFT code (1 atoms): 5 s on 16 vCPUs (AMD EPYC).", "PBEsol single point, with a search for lower electronic states, in the DFT code, 14 runs (107 to 111 atoms): 24 to 41 s each on one H100.", "RPBE stresses of the perfect crystal, for its lattice, in the DFT code (1 atoms): 8 s on 16 vCPUs (AMD EPYC).", "RPBE single point, with a search for lower electronic states, in the DFT code, 14 runs (107 to 111 atoms): 15 to 33 s each on one H100.", "PBEsol single point, with a search for lower electronic states, in the DFT code, 2 runs (108 to 110 atoms): 164 to 615 s each on 16 vCPUs (AMD EPYC 9755, Intel Xeon 6975P-C).", "RPBE single point, with a search for lower electronic states, in the DFT code, 2 runs (108 to 110 atoms): 432 to 538 s each on 16 vCPUs (AMD EPYC 9755, Intel Xeon Platinum 8124M).", "r²SCAN relaxations of forms, paths and saddles in the DFT code, 9 runs (107 to 109 atoms): 181 to 1,496 s each on 16 vCPUs (AMD EPYC 9755, Intel Xeon 6975P-C, Intel Xeon Platinum 8259CL)."]}